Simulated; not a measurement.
{"formula": "CaCrNb2N4", "space_group": "Cmcm", "property": "relaxed structure and formation energy", "method": {"name": "r²SCAN", "program": "dft", "known_error": "On magnetic metals in our tests, it missed measured formation enthalpies by 0.08 eV per atom and volumes by 2% on average. Its competing phases and elements may have used any of our builds. Put on one zero, their energies agreed within 0.13 meV per atom in nine of ten, but about one magnetic run in fifty ended in another state."}, "notes": ["A learned potential took the relaxation's first steps, and DFT finished it. No distortion of lower symmetry was looked for, except any that an order of spins or orbitals brings, so the crystal may be unstable against one.", "The hull is built from a list of measured and predicted phases of these elements, in the same method. Most of those were relaxed by a learned potential and then loosely by DFT, which in a few left the potential's cell as it was.", "In our tests the cohesive energies of 22 transition metals missed by 0.4 eV per atom on average, and a compound carries its elements' errors in proportion.", "The states at the Fermi level are averaged over about 0.1 eV.", "A label such as N1 counts that element's sites, in the structure's order.", "Our list of phases has no other structure of this formula, so none was compared.", "r²SCAN can give a metal moments that are too large, or that the real one lacks, and can choose the wrong order."], "caution": "Some of these results are doubtful; see the notes after them.", "structure": {"cell": {"a": 3.132, "b": 10.771, "c": 10.852}, "sites": [["Ca", "4c", 0, 0.1047, 0.25], ["Cr", "4c", 0, 0.8393, 0.25], ["Nb", "8f", 0, 0.3691, 0.0431], ["N", "4a", 0, 0, 0], ["N", "4c", 0, 0.4343, 0.25], ["N", "8f", 0, 0.2694, 0.6157]], "relaxed_in": "r²SCAN", "before_relaxation": {"source": "a calculated one from the Alexandria database", "space_group": "Cmcm", "cell": {"a": 3.155, "b": 10.825, "c": 10.934}, "sites": [["Ca", "4c", 0, 0.1067, 0.25], ["Cr", "4c", 0, 0.8411, 0.25], ["Nb", "8f", 0, 0.3686, 0.0426], ["N", "4a", 0, 0, 0], ["N", "4c", 0, 0.4336, 0.25], ["N", "8f", 0, 0.2685, 0.6172]]}}, "values": {"formation_energy_eV_per_atom": -1.13, "energy_above_hull_meV_per_atom": 117, "cohesive_energy_eV_per_atom": 5.83, "band_gap_eV": 0.0, "states_at_fermi_level_per_eV_per_atom": 0.28, "unenhanced_sommerfeld_coefficient_mJ_per_K2_per_mol_of_atoms": 0.66, "density_g_per_cm3": 6.06, "volume_Å3_per_atom": 11.44, "magnetic_order": "antiferromagnetic", "kind_of_order_is_decided_in_this_method": true, "net_moment_μB_per_formula_unit": 0.0, "dimensions_of_bonding": 3, "is_polar": false, "nearest_neighbours_Å": {"Cr–N": 1.87, "Nb–N": 2.03, "Ca–N": 2.41}, "neighbours": {"Ca": "8 N (2 at 2.41, 4 at 2.53 and 2 at 2.94 Å) and 1 Cr at 2.86 Å", "Cr": "4 N at 1.87 Å and 4 Nb at 2.76 Å [CrN₄ tetrahedron, angles 102 to 114°]", "Nb": "6 N at 2.03 to 2.35 Å, 2 Cr at 2.76 Å and 5 Nb (1 at 2.97, 2 at 3.13 and 2 at 3.15 Å) [NbN₆ octahedron, uneven bonds, angles 82 to 99°]", "N1": "4 Nb at 2.16 Å and 2 Ca at 2.94 Å", "N2": "2 Cr at 1.87 Å (114° apart), 2 Nb at 2.35 Å and 2 Ca at 2.41 Å", "N3": "1 Cr at 1.87 Å, 3 Nb (1 at 2.03 and 2 at 2.30 Å) and 2 Ca at 2.53 Å"}, "shortest_distances_of_other_pairs_Å": {"Ca–Ca": 3.13, "Cr–Cr": 3.13, "Ca–Nb": 3.56}, "lowest_mixture_of_other_formulas": [{"formula": "Ca2NbN3", "space_group": "Cmc2_1", "share_of_atoms": 0.375, "formation_energy_eV_per_atom": -1.413, "structure_is_from": "our own calculations"}, {"formula": "NbN", "space_group": "P-62m", "share_of_atoms": 0.375, "formation_energy_eV_per_atom": -1.338, "structure_is_by_analogy": true}, {"formula": "CrN", "space_group": "Fm-3m", "share_of_atoms": 0.25, "formation_energy_eV_per_atom": -0.862, "structure_is_from": "the Materials Project"}], "energy_above_that_mixture_meV_per_atom": 117}, "notes_on_the_results": {"notes": ["Through its 8 N, Ca shares faces with 2 Ca, edges with 3 Cr and 10 Nb, and corners with 2 Ca, 2 Cr and 4 Nb. Through its 4 N, Cr shares edges with 3 Ca and 4 Nb, and corners with 2 Ca, 2 Cr (Cr–N–Cr 114°) and 2 Nb. Through its 6 N, Nb shares edges with 5 Ca, 2 Cr and 5 Nb, and corners with 2 Ca, 1 Cr and 3 Nb (Nb–N–Nb 145 to 180°).", "The formation energy is relative to fcc Ca, antiferromagnetic bcc Cr, bcc Nb and N₂ molecules.", "It has no gap, as the valence and conduction bands overlap, by at least 0.62 eV.", "Without a U, r²SCAN may turn an insulating nitride with moments into a metal: in our tests HSE06 opened a gap of over 0.3 eV in 12 of 40 such metals."]}, "run_times": {"relaxation_and_ground_state": ["The learned potential PET-OMat, first guess at the structure, which DFT may not use (16 atoms): 7 s on 4 vCPUs (Intel Xeon).", "r²SCAN single point, 2 runs (16 atoms): 17 s (240 k-points, light settings) and 37 s (80 k-points, spin-polarised) on 4 vCPUs (Intel Xeon).", "r²SCAN single point, 22 runs (spin-polarised): from 7 s (16 atoms, 240 k-points, light settings) to 2.9 min (64 atoms, 80 k-points, light settings) on 16 vCPUs, summing to 17 min.", "r²SCAN relaxation, 3 runs (spin-polarised): from 13 s (16 atoms, 240 k-points, 7 steps) to 34 s (32 atoms, 288 k-points, 5 steps) on 16 vCPUs (AMD EPYC), summing to 69 s.", "r²SCAN single point (16 atoms, 240 k-points, spin-polarised, light settings): 58 s on 16 vCPUs (Intel Xeon).", "r²SCAN single point with band energies, 3 runs (32 atoms, 288 k-points, spin-polarised): from 26 s (bands at 42 k-points) to 4.3 min (bands at 147 k-points) on 16 vCPUs, summing to 6.1 min.", "Together these used 6.8 vCPU-hours."]}}